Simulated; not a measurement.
{"formula": "LaFePdSi2", "space_group": "I-4m2", "property": "electric field gradients and quadrupole couplings", "method": {"name": "r²SCAN", "program": "our DFT code", "known_error": "In our tests on 74 crystals, none a known magnet or with a U, 83 quadrupole couplings lay typically 10% from the measured ones, but small ones can be far off, and in four salts with nearly degenerate d orbitals Fe's Mössbauer splittings were mostly 1.6 to 3 times too large."}, "notes": ["The gradients are for atoms at rest. Vzz is the tensor's principal value of largest size. A coupling is the size of eQVzz/h, for the isotope's tabulated quadrupole moment Q (Stone, IAEA, INDC(NDS)-0833, 2021).", "The gradient at Pd is what is left of large parts that cancel. In our repeats of gradients over 0.3 × 10²¹ V/m² that passed our other checks, our DFT code's and VASP's sizes differed by over a quarter at 3 of 36 sites of Pd and 12 of 55 of Pt.", "The gradients are those of the magnetic state, whose order, uneven filling of the orbitals or slight distortion can give a site a gradient or an asymmetry that the structure's symmetry forbids. Where it makes a site's atoms differ, the largest is given. An NQR line leaves out the hyperfine field of that order, which would split it.", "The remaining notes are on the crystal's structure and ground state.", "r²SCAN puts the magnetic metals Cr, Fe and Co too low in energy beside many of their compounds, so one that has been made can seem unstable, most of all where that element is among its competing phases.", "r²SCAN can give a metal moments that are too large, or that the real one lacks, and can choose the wrong order."], "caution": "Some of these results are doubtful; see the notes after them.", "structure": {"cell": {"a": 4.214, "c": 10.034}, "sites": [["La", "2a", 0, 0, 0], ["Fe", "2c", 0, 0.5, 0.25], ["Pd", "2d", 0, 0.5, 0.75], ["Si", "4e", 0, 0, 0.3753]], "relaxed_in": "r²SCAN", "starting_structure": "a calculated one from the Open Quantum Materials Database"}, "values": {"sites": {"La": {"Vzz_1e21_V_per_m2": -3.28, "asymmetry": 0.12, "Vzz_axis": "along c", "isotope": "139La", "quadrupole_coupling_size_MHz": 16.4, "highest_NQR_line_MHz": 3.5}, "Fe": {"Vzz_1e21_V_per_m2": -3.09, "asymmetry": 0.35}, "Pd": {"Vzz_1e21_V_per_m2": 1.04, "asymmetry": 0.41, "isotope": "105Pd", "quadrupole_coupling_size_MHz": 16.7, "highest_NQR_line_MHz": 4.84}, "Si": {"Vzz_1e21_V_per_m2": 2.37, "asymmetry": 0.58}}}, "ground_state": {"method": "r²SCAN", "program": "our DFT code", "energy_above_hull_meV_per_atom": 49, "magnetic_order": "antiferromagnetic"}, "notes_on_the_results": {"notes": ["At Fe, Pd and Si, a coarser mesh of k-points may change the gradient by up to a quarter, or by 0.04 × 10²¹ V/m² where it is small.", "The remaining notes are on the crystal's structure and ground state.", "In its magnetic order, a distortion strains the crystal by up to 0.4%, which is averaged out in the structure that is given."]}, "run_times": {"this_property": ["Our DFT code, r²SCAN single point with electric field gradients, 2 runs (10 atoms, spin-polarised): 85 s (1,024 k-points) and 2.4 min (2,160 k-points) on 16 vCPUs (AMD EPYC)."]}}